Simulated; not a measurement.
{"formula": "Ba3In2O5Se", "space_group": "P4/mmm", "property": "Seebeck coefficient against doping and temperature", "of": {"carriers": "electrons"}, "method": {"name": "Boltzmann equation at a constant relaxation time, on r²SCAN's bands with spin–orbit coupling", "program": "The DFT code and BoltzTraP2 26.3.1", "known_error": "In our tests on 18 doped crystals with gaps under 1 eV in r²SCAN, it missed 76 measured coefficients by 24 μV/K in the median, and nine in ten by under 100. Our checks add no k-points between the lines that a note describes, so a value can occasionally be off by several times what they show, above all where many bands cross near an edge, as in a supercell."}, "notes": ["Each mass is that of one parabolic band with as many electrons and the same conductivity or Seebeck coefficient. Those are of the electrons alone, and count the undoped crystal's own among them.", "The values without an axis are for grains of all orientations side by side.", "While one sign of carrier conducts, the coefficient depends on how the relaxation time changes with energy, and not on its length. The second set of values has scattering in proportion to the density of states, which in doped crystals missed measurements by more, nearly always falling short, and sometimes had the wrong sign.", "The highest power factor is sought among the dopings of 10¹⁷ to 10²¹ per cm³ that give the coefficient the carriers' own sign, and leave the Fermi level within 0.5 eV of the gap.", "Doping only moves the Fermi level in the static crystal's bands, which is crude at 10²¹ per cm³. Phonon drag and polarons are left out, and whether the crystal can be so doped or so heated isn't calculated.", "The remaining notes are on the crystal's structure and ground state.", "The gap of an oxide of Zn, Cd, In or tetravalent Sn in r²SCAN is often half the real one."], "caution": "Some of these results are doubtful; see the notes after them.", "values": {"net_doping_per_cm3": [1e+18, 1e+19, 1e+20, 1e+21], "seebeck_coefficient_microvolt_per_K": {"300 K": [-302, -128, -34, null], "600 K": [-393, -204, -67, null], "900 K": [-415, -255, -98, null]}, "seebeck_coefficient_with_scattering_by_density_of_states_microvolt_per_K": {"300 K": [-256, -90, -16, null], "600 K": [-342, -157, -35, null], "900 K": [-382, -203, -56, null]}, "seebeck_coefficient_by_axis_microvolt_per_K": {"a": {"300 K": [-303, -128, -35, null], "600 K": [-394, -205, -68, null], "900 K": [-404, -256, -99, null]}, "c": {"300 K": [-302, -127, -33, null], "600 K": [-392, -203, -66, null], "900 K": [-436, -254, -95, null]}}, "conductivity_over_relaxation_time_1e18_per_ohm_m_s": {"300 K": [0.12, 1.2, 10, null], "600 K": [0.12, 1.1, 9.8, null], "900 K": [0.13, 1.1, 9.6, null]}, "conductivity_over_relaxation_time_by_axis_1e18_per_ohm_m_s": {"a": {"300 K": [0.12, 1.1, 9.9, null], "600 K": [0.11, 1.1, 9.7, null], "900 K": [0.13, 1.1, 9.5, null]}, "c": {"300 K": [0.13, 1.2, 10, null], "600 K": [0.12, 1.2, 10, null], "900 K": [0.13, 1.1, 9.8, null]}}, "undoped_seebeck_coefficient_microvolt_per_K": {"600 K": -513, "900 K": -363}, "undoped_seebeck_coefficient_with_scattering_by_density_of_states_microvolt_per_K": {"600 K": -682, "900 K": -462}, "undoped_seebeck_coefficient_by_axis_microvolt_per_K": {"a": {"600 K": -413, "900 K": -293}, "c": {"600 K": -746, "900 K": -524}}, "undoped_conductivity_over_relaxation_time_1e18_per_ohm_m_s": {"600 K": 0.0021, "900 K": 0.051}, "undoped_conductivity_over_relaxation_time_by_axis_1e18_per_ohm_m_s": {"a": {"600 K": 0.0023, "900 K": 0.053}, "c": {"600 K": 0.0019, "900 K": 0.046}}, "undoped_carriers_of_each_sign_per_cm3": {"600 K": 1.6e+16, "900 K": 4e+17}, "fermi_level_above_the_conduction_band_bottom_eV": {"300 K": [-0.02, 0.07, 0.31, null], "600 K": [-0.1, 0.03, 0.3, null], "900 K": [-0.2, -0.02, 0.29, null]}, "conductivity_mass_in_electron_masses": {"300 K": [0.23, 0.24, 0.28, null], "600 K": [0.25, 0.25, 0.29, null], "900 K": [0.26, 0.26, 0.29, null]}, "seebeck_mass_in_electron_masses": {"300 K": [0.22, 0.23, 0.25, null], "600 K": [0.23, 0.23, 0.25, null], "900 K": [0.23, 0.24, 0.25, null]}, "highest_power_factor_over_relaxation_time_1e10_W_per_m_K2_s": {"300 K": 1.9, "600 K": 5.3, "900 K": 9.6}, "doping_at_that_power_factor_per_cm3": {"300 K": 9e+18, "600 K": 3e+19, "900 K": 5e+19}, "seebeck_coefficient_at_that_power_factor_microvolt_per_K": {"300 K": -132, "600 K": -134, "900 K": -132}, "gap_of_these_bands_eV": 0.8}, "structure": {"cell": {"a": 4.224, "c": 11.701}, "sites": [["Ba", "1a", 0, 0, 0], ["Ba", "2g", 0, 0, 0.3453], ["In", "2h", 0.5, 0.5, 0.1772], ["O", "1c", 0.5, 0.5, 0], ["O", "4i", 0, 0.5, 0.2004], ["Se", "1d", 0.5, 0.5, 0.5]], "relaxed_in": "r²SCAN", "starting_structure": "a calculated one, made by putting other elements into a structure from the Materials Project or the Crystallography Open Database and relaxing it with the learned potential PET-OMat"}, "ground_state": {"method": "r²SCAN", "program": "dft", "energy_above_hull_meV_per_atom": 0, "magnetic_order": "none"}, "notes_on_the_results": {"notes": ["The undoped crystal's own electrons and holes change the coefficient by 10 μV/K or more up to 10¹⁸ per cm³ at 900 K, and the second set's often at heavier doping and lower temperature too. Those values hang on the gap, and on giving electrons and holes the same relaxation time. r²SCAN usually makes a gap too narrow. HSE06 gives these bands a gap of 1.31 eV.", "The bands have a gap of 0.80 eV, against a gap of 0.93 eV without spin–orbit coupling.", "Within 0.3 eV of their bottom, the conduction bands have minima at Γ (one valley).", "The sums count the calculated bands' states within 1.2 eV of the band edges, with BoltzTraP2's limit on the Fermi function's argument (fd._FD_XMAX) set to 60. For the second set, our script finds the mean squared velocity at each energy in bins of 0.005 meV, on up to eight randomly shifted k-meshes.", "BoltzTraP2 interpolated the bands from 360 k-points that symmetry leaves distinct, and misses further points near the edges by about 1 meV. The crystal's lattice planes lie up to 11.7 Å apart, so each k-point near a band edge was put on a line of 16 across the zone, at right angles to those planes. As a check, the sums were repeated with lines of half as many, and with a Fourier series that is smoother from one line to the next, each time with other random shifts. That changes the given tables of Seebeck coefficients and conductivities by 1% or less, with a coefficient's size taken as at least 86 μV/K and at most 500.", "The undoped values hang on the gap, and the coefficient above all on the assumption that electrons and holes have the same relaxation time. At 600 K they hold only for a perfect crystal, since a real one's defects can outnumber so few carriers. At 300 K so few carriers cross the gap that they aren't given.", "A null Seebeck coefficient at one doping is where the Fermi level would lie over 0.5 eV beyond the gap, which wasn't calculated."]}, "run_times": {"this_property": ["r²SCAN+SOC single point with band energies, 3 runs (11 atoms, 100 k-points): from 10 s (bands at 30 k-points) to 16 s (bands at 71 k-points) on 16 vCPUs (AMD EPYC), summing to 36 s.", "r²SCAN+SOC single point with band energies, 2 runs (11 atoms, 100 k-points, bands at 133 k-points): 2.3 min each on 4 vCPUs (Intel Xeon).", "BoltzTraP2, band interpolation and Boltzmann transport, 3 runs (11 atoms, 7 bands): from 15 s to 17 s (both of those: 360 irreducible k-points) on 4 vCPUs (Intel Xeon), summing to 49 s.", "BoltzTraP2, band interpolation and search for valleys (11 atoms, 7 bands, 100 irreducible k-points): 2 s on 4 vCPUs (Intel Xeon).", "Together these used 31 vCPU-minutes."]}}